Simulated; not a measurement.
{"formula": "BaPdO2", "space_group": "Cmcm", "property": "phonon spectrum", "method": {"name": "harmonic phonons by finite displacements in r²SCAN", "program": "Our DFT code for the forces and phonopy 4.13 for the interpolation, with our own scripts for the force constants and sums", "known_error": "In our tests of r²SCAN, 11 of 136 crystals with a measured structure had an imaginary mode, and in 7 crystals whose lowest mode was at 20i to 73i cm⁻¹, VASP's lay within 9 cm⁻¹ of it."}, "notes": ["The force constants are from frozen waves at 6 distinct wavevectors, on a superlattice that is at least 10 Å across.", "The LO–TO splitting is from Born charges and ε∞ found by perturbation theory in our DFT code with r²SCAN.", "The optical frequencies at Γ are without the shift of the longitudinal modes.", "The zone's boundary is listed only where a wave doubles the cell.", "The dispersion's lines are in the reciprocal axes of the conventional cell, and run from Γ up to the wave that doubles the primitive cell. A point with * is interpolated, which is least sure for the lowest branches, and can make a real mode imaginary. At ζ = 0 the longitudinal modes have their shift for that direction.", "A negative frequency is an imaginary one.", "Wavevectors q are in the reciprocal axes of the conventional cell. After ≡ comes the shortest equivalent one."], "caution": "Some of these results are doubtful; see the notes after them.", "values": {"has_imaginary_modes": true, "most_imaginary_frequency_cm-1": -55, "most_imaginary_at": "Γ", "highest_frequency_cm-1": 548, "optical_frequencies_at_gamma_cm-1": [-55, 66, 85, 101, 120, 125, 130, 163, 230, 299, 303, 324, 377, 380, 381, 417, 421, 430, 458, 510, 536], "highest_longitudinal_frequency_at_gamma_cm-1": 545, "frequencies_at_zone_boundary_cm-1": {"q = (1, 0, 0) ≡ (0, 1, 0)": [-55, 45, 50, 63, 77, 106, 110, 127, 128, 162, 166, 269, 307, 357, 375, 378, 384, 413, 424, 427, 428, 462, 520, 548], "q = (1/2, 1/2, 0)": [-43, -16, 46, 67, 73, 92, 117, 126, 135, 139, 172, 260, 300, 337, 342, 383, 386, 395, 417, 426, 448, 479, 526, 533], "q = (1, 0, 1/2) ≡ (0, 1, 1/2)": [28, 28, 65, 65, 108, 108, 111, 111, 131, 131, 198, 198, 316, 316, 384, 384, 404, 404, 436, 436, 469, 469, 512, 512], "q = (1/2, 1/2, 1/2)": [29, 29, 56, 56, 110, 110, 110, 110, 129, 129, 193, 193, 305, 305, 370, 370, 395, 395, 455, 455, 469, 469, 491, 491], "q = (0, 0, 1/2)": [31, 31, 46, 46, 65, 65, 116, 116, 131, 131, 204, 204, 283, 283, 344, 344, 383, 383, 436, 436, 485, 485, 516, 516]}, "dispersion_cm-1": {"(ζ, 0, 0)": {"ζ = 0": [-55, 0, 0, 0, 66, 85, 120, 125, 130, 155, 163, 230, 299, 303, 325, 377, 380, 381, 417, 421, 430, 510, 536, 545], "ζ = 1/4*": [-49, -23, 35, 59, 62, 83, 118, 125, 128, 150, 167, 249, 302, 304, 333, 380, 381, 382, 419, 428, 428, 498, 531, 547], "ζ = 1/2*": [-45, -15, 48, 67, 83, 101, 109, 124, 126, 147, 172, 274, 301, 321, 349, 383, 386, 390, 417, 425, 445, 482, 512, 548], "ζ = 3/4*": [-53, 41, 44, 76, 81, 105, 112, 120, 127, 157, 169, 274, 304, 346, 364, 380, 386, 414, 421, 427, 427, 482, 505, 548], "ζ = 1": [-55, 45, 50, 63, 77, 106, 110, 127, 128, 162, 166, 269, 307, 357, 375, 378, 384, 413, 424, 427, 428, 462, 520, 548]}, "(0, ζ, 0)": {"ζ = 0": [-55, 0, 0, 0, 66, 85, 101, 120, 125, 163, 176, 230, 299, 311, 324, 377, 381, 413, 417, 421, 430, 458, 532, 536], "ζ = 1/4*": [-55, 15, 22, 46, 64, 82, 104, 119, 126, 164, 174, 236, 309, 313, 329, 377, 381, 415, 416, 422, 430, 459, 530, 538], "ζ = 1/2*": [-54, 29, 43, 59, 77, 86, 108, 116, 127, 165, 171, 249, 309, 339, 341, 378, 383, 413, 421, 422, 429, 462, 526, 542], "ζ = 3/4*": [-55, 39, 54, 59, 75, 108, 111, 116, 128, 166, 166, 263, 308, 352, 365, 378, 384, 413, 424, 426, 429, 462, 522, 546], "ζ = 1": [-55, 45, 50, 63, 77, 106, 110, 127, 128, 162, 166, 269, 307, 357, 375, 378, 384, 413, 424, 427, 428, 462, 520, 548]}, "(0, 0, ζ)": {"ζ = 0": [0, 0, 0, 66, 66, 85, 101, 120, 125, 130, 163, 230, 299, 303, 324, 377, 380, 381, 417, 430, 458, 509, 510, 536], "ζ = 1/8*": [-17, 14, 28, 65, 78, 82, 101, 114, 128, 130, 157, 235, 295, 303, 321, 377, 378, 381, 418, 437, 456, 508, 510, 534], "ζ = 1/4*": [-28, 28, 39, 61, 75, 93, 104, 122, 130, 131, 143, 248, 272, 313, 314, 369, 380, 382, 423, 451, 452, 504, 511, 529], "ζ = 7/24*": [-28, 33, 40, 60, 70, 89, 105, 130, 130, 135, 138, 253, 263, 309, 319, 366, 380, 383, 424, 449, 458, 502, 511, 526], "ζ = 3/8*": [-24, 42, 43, 58, 58, 80, 109, 128, 130, 131, 162, 241, 265, 299, 329, 358, 382, 383, 429, 444, 470, 497, 513, 522], "ζ = 1/2": [31, 31, 46, 46, 65, 65, 116, 116, 131, 131, 204, 204, 283, 283, 344, 344, 383, 383, 436, 436, 485, 485, 516, 516]}}, "density_of_states": {"bin_width_cm-1": 40, "percent_of_modes": [5, 11, 12, 13, 2, 1, 4, 5, 6, 12, 7, 8, 7, 3], "percent_imaginary": 2.5}, "mean_frequency_cm-1": null, "zero_point_energy_meV_per_atom": null, "vibrational_entropy_J_per_K_mol_atoms": null, "isochoric_heat_capacity_J_per_K_mol_atoms": null}, "structure": {"cell": {"a": 5.855, "b": 9.1, "c": 5.294}, "sites": [["Ba", "4c", 0, 0.3467, 0.25], ["Pd", "4a", 0, 0, 0], ["O", "8g", 0.2305, 0.0857, 0.25]], "relaxed_in": "r²SCAN", "starting_structure": "a calculated one from the Alexandria database"}, "ground_state": {"method": "r²SCAN", "program": "our DFT code", "energy_above_hull_meV_per_atom": 31, "magnetic_order": "none"}, "notes_on_the_results": {"notes": ["There are imaginary modes at 3 of the 6 wavevectors that were calculated. The lowest calculated mode is 55i cm⁻¹ at Γ. It has 50% of its kinetic energy on Ba, 36% on Pd and 14% on O, and moves the atoms mostly along c. O moves furthest. So the crystal would distort at 0 K, unless zero-point motion prevents it. Heat can make such a structure stable, which harmonic phonons can't show.", "The sums over the modes don't count as values, since they need every mode to be real. With every imaginary mode, which is 2.5% of all, taken as a real one of the same size, the sums over the zone give a mean frequency of 260 cm⁻¹, a zero-point energy of 48.3 meV per atom, and at 298 K an entropy of 29.5 and a heat capacity of 21.1 J/(K·mol of atoms).", "The remaining notes are on the crystal's structure and ground state.", "The crystal lies 31 meV per atom above another structure of this formula, one from our own calculations in space group Pnma.", "In our tests on compounds of Rh, Ir, Pd, Pt or Au with oxygen or a halogen, so narrow a gap in r²SCAN was typically 45 to 65% narrower than HSE06's, which may itself be too wide."]}, "run_times": {"this_property": ["Our DFT code, r²SCAN single point, 11 runs (8 atoms, 6×6×6 k-mesh): 20 to 43 s each on 4 vCPUs (Intel Xeon), summing to 6.8 min.", "Our DFT code, r²SCAN single point, 28 runs (16 atoms, 108 k-points): 7 to 34 s each on 16 vCPUs, summing to 10 min.", "Our DFT code, r²SCAN DFPT permittivity and Born charges with their ground state (8 atoms, 180 k-points, further k-points of its own for the field's response): 78 s on 16 vCPUs (Intel Xeon).", "phonopy, phonon spectrum and thermal properties from given force constants (8 atoms): 2 s on 4 vCPUs (AMD EPYC).", "phonopy, phonon density of states from given force constants (8 atoms): 2 s on 4 vCPUs (AMD EPYC).", "phonopy, phonon dispersion from given force constants (8 atoms): 1 s on 4 vCPUs (AMD EPYC).", "Together these used 3.6 vCPU-hours."]}}